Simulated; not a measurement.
{"formula": "Ho(SeO3)Cl", "space_group": "Pnma", "property": "band gap under pressure", "method": {"name": "r²SCAN, from cells of slightly less and more volume with the shape and atoms relaxed, at 0 K", "program": "our DFT code", "known_error": "In our tests of r²SCAN on nine mostly stiff crystals without moments, the gap's dE/d ln V was on average 1.0 eV from the measured one and its dE/dP 7 meV per GPa, though a soft crystal's error per GPa can be many times that; none of those tests used our PAW files with 4f in the core."}, "notes": ["With 4f held in the core, the band edges are those of the other electrons, and the real crystal may have a 4f level between them.", "The remaining notes are on the crystal's structure and ground state.", "Ho is calculated as trivalent, with its 4f electrons held in the core, so their moment and levels are left out. Its PAW file is pslibrary's, regenerated with an added f projector that was set by agreement with VASP.", "The gap in r²SCAN is usually too narrow, but the 4f levels that are left out, above all Pr's and Tb's, can really lie inside a wide gap, and make the real one narrower still."], "caution": "Some of these results are doubtful; see the notes after them.", "values": {"gap_slope_with_pressure_meV_per_GPa": -51.7, "gap_slope_with_log_volume_eV": 1.84, "least_direct_gap_slope_with_log_volume_eV": null, "hydrostatic_bulk_modulus_GPa": 35.5}, "structure": {"cell": {"a": 7.267, "b": 6.902, "c": 8.751}, "sites": [["Ho", "4c", 0.1023, 0.25, 0.0386], ["Se", "4c", 0.211, 0.25, 0.6327], ["Cl", "4c", 0.4344, 0.25, 0.1851], ["O", "4c", 0.2502, 0.25, 0.821], ["O", "8d", 0.1402, 0.5725, 0.0692]], "relaxed_in": "r²SCAN", "starting_structure": "a measured one from the Crystallography Open Database"}, "ground_state": {"method": "r²SCAN", "program": "our DFT code", "energy_above_hull_meV_per_atom": 0, "band_gap_eV": 4.99, "magnetic_order_without_4f_moments": "none"}, "notes_on_the_results": {"notes": ["With 2% less and more volume (steps of 0.02 in ln V), and the shape and atoms relaxed, the pressure changes by +0.77 and −0.65 GPa, which is a bulk modulus of 35.5 GPa. Each 1% of volume changes a by 0.91%, b by 0.14% and c by −0.05%.", "The r²SCAN gap changes by −37 meV when squeezed and by +36 meV when stretched, so dE/d ln V is 1.84 eV and dE/dP is −51.7 meV per GPa.", "The least direct gap changes by −40 meV when squeezed and by +21 meV when stretched. Those make no single slope. The squeezed side alone gives a dE/d ln V of 2.02 eV and the stretched side 1.06, and neither counts as a result."]}, "run_times": {"this_property": ["Our DFT code, r²SCAN relaxation in a fixed cell, 6 runs (24 atoms, 96 k-points): from 19 s (2 steps) to 30 s (6 steps) on 16 vCPUs (AMD EPYC), summing to 2.5 min.", "Our DFT code, r²SCAN single point with band energies, 3 runs (24 atoms, 24 k-points): from 8 s (bands at 31 k-points) to 10 s (bands at 32 k-points) on 16 vCPUs (AMD EPYC), summing to 27 s.", "Together these used 46 vCPU-minutes."]}}